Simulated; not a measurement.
{"formula": "MgNi4Sn6", "space_group": "I-42m", "property": "Mössbauer parameters", "of": {"nucleus": "119Sn"}, "method": {"name": "r²SCAN", "program": "dft", "known_error": "In our tests its isomer shifts missed 27 measured ones by 0.12 mm/s on average, and its splittings were typically a quarter off, and too large for tin(II)."}, "notes": ["The parameters are for atoms at rest. Velocities are for the γ ray of 23.87 keV. The splitting has the sign of eQVzz, for the excited level's tabulated quadrupole moment Q of −132 mb (Stone, IAEA, INDC(NDS)-0833, 2021). A site's number counts its element's sites in the structure's order.", "The isomer shift is against CaSnO₃ or SnO₂, from the density at the nucleus by a straight line that is fitted to the measured shifts of 27 sites. How well it ranks similar crystals hasn't been tested.", "Spin–orbit coupling is left out, which can move the gradients at and beside Sn. In our tests it moved some heavy elements' by next to nothing, and Bi's in Bi₂Se₃ by over half.", "The remaining notes are on the crystal's structure and ground state.", "r²SCAN puts grey tin, the reference for Sn, about 0.1 eV per atom too far below white tin, the metal (against the real difference in Mehl et al., arXiv:2010.07168). So a metal's formation energy can be about 0.1 eV too high for each Sn atom, as our fit to measured intermetallics also finds, with a wide scatter. That changes its energy above the hull only where elemental Sn is a competing phase."], "structure": {"cell": {"a": 6.72, "c": 9.294}, "sites": [["Mg", "2a", 0, 0, 0], ["Ni", "8i", 0.1834, 0.1834, 0.433], ["Sn", "4c", 0, 0.5, 0], ["Sn", "8i", 0.1604, 0.1604, 0.7145]], "relaxed_in": "r²SCAN", "starting_structure": "a calculated one from the Open Quantum Materials Database"}, "values": {"sites": {"Sn1": {"isomer_shift_mm_per_s": 1.92, "quadrupole_splitting_mm_per_s": -1.84, "Vzz_1e21_V_per_m2": 20.8, "asymmetry": 0.66, "Vzz_axis": "along c"}, "Sn2": {"isomer_shift_mm_per_s": 2.09, "quadrupole_splitting_mm_per_s": 1.53, "Vzz_1e21_V_per_m2": -17.9, "asymmetry": 0.42, "Vzz_axis": "at 13° to its shortest bond (to Ni)"}}, "mean_isomer_shift_mm_per_s": 2.03}, "ground_state": {"method": "r²SCAN", "program": "dft", "energy_above_hull_meV_per_atom": 89, "magnetic_order": "none"}, "notes_on_the_results": {"notes": ["By Löwdin's projections, Sn1's valence shell holds 1.50 s and 2.85 p electrons, of which the p orbital along the axis of Vzz holds 0.77 electrons, and the two across it 1.04 each on average; Sn2's valence shell holds 1.56 s and 2.83 p electrons, of which the p orbital along the axis of Vzz holds 1.08 electrons, and the two across it 0.87 each on average. These counts move charge from anions to cations, so they compare only between sites with like neighbours, and to about 0.03 electron. In our tests such counts followed large changes of a gradient, but not always those of about 10%. In a few test crystals an s electron was worth about +3.6 mm/s of shift, and a p electron −0.4."]}, "run_times": {"this_property": ["r²SCAN single point with electric field gradients (11 atoms, 10×10×10 k-mesh): 18 s on 16 vCPUs (AMD EPYC).", "r²SCAN single point with electric field gradients (11 atoms, 432 k-points): 32 s on 4 vCPUs (AMD EPYC).", "r²SCAN single point (11 atoms, 432 k-points): 44 s on 4 vCPUs (AMD EPYC).", "Together these used 9.9 vCPU-minutes."]}}